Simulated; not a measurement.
{"material": "amorphous SiO₂/largely crystalline HfO₂ with an oxide layer of 75% Ba and 25% Eu", "family": "dipole layers between amorphous silica and largely crystalline hafnia", "design": {"dopant": "Eu", "codopant": "Ba", "share": 75}, "added_cations_1e14_per_cm2": {"Ba": 5.44, "Eu": 1.81}, "method": "Learned potentials made this structure. NEP89 quenched the two films, and PET-MAD relaxed them, and then, with every mass set to 25 u, melted the middle of the stack at 5000 K, held it at 3200 K for 4.5 ps, cooled it to 1400 K in 9 ps and then to 100 K, and relaxed it. r²SCAN in VASP at 420 eV (PAW, Γ point, dipole correction) then relaxed it for up to 12 steps, towards 0.12 eV/Å. Atoms tagged 0 stayed where the potentials put them, and those tagged 2 moved as one body. A threshold shift is the vacuum step of a blank, which is the same stack with a layer of HfO₂, less this stack's. The learned potential is poor for open 4f shells, so it melted Y in place of Eu, and only the DFT relaxation tells the two apart. There Eu is trivalent, with its 4f electrons held in the core, so their levels are left out of the gap. Our DFT code has no PAW file of Eu, Gd or Yb with 4f in the core, so VASP calculated these cells. The undoped ones are our DFT code's.", "check_against_measurements": "This method missed its check: for six elements, differences between mean shifts were 0.32 V off, where 0.25 was allowed and predicting no change gives 0.44. That supports a large change's direction, and not its size. The other quantities are unchecked. No measured shift was compared for Ba. No measured shift was compared for Eu.", "limits": "There is no silicon channel, gate metal or fixed charge, and the layer was put at the interface by hand. The potentials have no explicit long-range electrostatics. PET-MAD's energies favour large dipoles more than r²SCAN's do, so it probably exaggerates differences between layers. The slab's free faces can set its gap. The melt's height is fixed by an assumed volume for each oxide, which the added thickness mostly repeats.", "note": "This is one small glass. Its step scatters from glass to glass by 0.6 to 1.2 V, depending on the layer, so only the mean of many is a prediction. A state's shares are of its weight inside VASP's PAW spheres, and another division would give other shares.", "zero_of_the_shifts": "The blank only adds HfO₂ to HfO₂, which should shift nothing, yet its vacuum step lies 0.26 ± 0.05 V from that of the stack with no layer, for an unknown cause. So the zero of these shifts is unsure by about that much, and those from the blank were mostly more negative than the measured ones.", "threshold_shift_of_all_cells_V": {"mean": -1.198, "standard_error": 0.086, "cells": 127, "mean_from_the_stack_with_no_layer": -0.934}, "r2SCAN": {"vacuum_step_hafnia_less_silica_eV": -2.225, "slab_gap_eV": 3.227, "highest_filled_state_shares": {"Si": 0.0, "O": 0.73, "Hf": 0.01, "Ba": 0.03, "Eu": 0.23}, "lowest_empty_state_shares": {"Si": 0.0, "O": 0.15, "Hf": 0.85, "Ba": 0.0, "Eu": 0.0}, "threshold_shift_V": 0.293, "largest_force_left_eV_per_angstrom": 0.181, "dopants": {"Ba": {"effective_coordination_number": 4.99, "oxygen_bond_angstrom": 2.684, "share_of_its_oxygens_on_Si": 0.67, "share_of_its_oxygens_on_Hf": 0.29}, "Eu": {"effective_coordination_number": 4.45, "oxygen_bond_angstrom": 2.282, "share_of_its_oxygens_on_Si": 0.1, "share_of_its_oxygens_on_Hf": 0.8}}, "Si_O_Si_bridges": 43, "oxygens_on_one_Si": 10, "O_O_bonds": 0}, "structure_from_the_learned_potentials": {"cell_angstrom": [10.5, 10.5, 30.0], "elements": "Si O O O O Si Si O O O Si O Si O O Si Si O Si Si O O O O O O O Si O O Si O O O O O O O Si O Si Si O O Si O Si O O O O Si O O O O Si O O O Si O O Si O O Si O O Si Si Si O Hf Hf O O O O O O O O Hf O Hf O O O O O Hf O Hf O Hf O O O O O Hf Hf O O Hf Hf O O O O O Hf Hf O O O O Hf Hf O O O O Hf Hf O O O O Hf Hf O O Hf Hf O Hf Hf O O O Hf O Ba Ba O Ba O O Ba Ba O Eu O O O Eu O O Ba", "tags": "00000101101101110010101010110010110000110110010101101101111000011010010022122212111111222121212112212111221211122211112212211211122222211221221111111111111111111", "positions_angstrom": [[2.89, 8.423, 5.977], [7.888, 6.806, 6.326], [8.286, 2.009, 7.304], [9.665, 8.575, 5.829], [4.387, 8.602, 5.402], [9.069, 2.9, 11.686], [6.776, 9.222, 8.859], [4.204, 3.549, 9.804], [0.735, 4.757, 13.232], [8.072, 8.752, 7.995], [0.287, 9.65, 12.529], [0.308, 5.526, 10.589], [1.938, 3.24, 7.044], [6.995, 10.413, 9.902], [8.267, 6.339, 13.376], [9.239, 5.56, 10.132], [1.843, 8.073, 8.518], [3.144, 2.26, 6.565], [8.353, 7.497, 12.29], [1.388, 6.0, 6.519], [5.957, 2.119, 10.79], [4.971, 0.527, 5.812], [4.242, 8.376, 11.754], [1.742, 9.541, 5.62], [8.579, 4.205, 10.797], [8.966, 5.626, 8.514], [8.604, 6.884, 10.78], [6.799, 8.402, 16.996], [0.643, 9.047, 7.977], [0.4, 2.81, 6.74], [0.535, 1.274, 10.27], [2.182, 4.626, 6.281], [5.467, 6.085, 11.439], [8.764, 3.099, 13.232], [7.006, 9.18, 5.567], [5.868, 2.868, 6.256], [1.496, 6.551, 8.051], [10.315, 5.756, 6.222], [2.67, 8.004, 11.565], [6.081, 8.031, 9.725], [8.16, 8.385, 6.401], [6.954, 0.87, 11.235], [8.417, 1.555, 11.087], [10.125, 0.452, 6.35], [8.85, 5.644, 6.89], [2.177, 1.604, 10.275], [0.329, 9.528, 6.439], [2.148, 8.254, 10.059], [4.987, 1.571, 8.316], [0.111, 2.542, 11.235], [2.347, 6.494, 11.998], [9.874, 1.693, 7.321], [0.297, 10.399, 11.06], [6.566, 0.514, 12.708], [2.157, 7.042, 5.542], [6.895, 8.24, 12.191], [5.685, 7.626, 11.247], [2.313, 4.006, 11.34], [9.597, 8.545, 12.571], [5.635, 9.435, 7.732], [4.702, 1.822, 6.723], [6.578, 3.609, 8.618], [3.113, 8.473, 7.594], [1.327, 5.24, 11.842], [0.233, 0.156, 13.77], [1.97, 3.516, 8.629], [2.668, 3.165, 10.016], [10.328, 1.296, 8.806], [8.047, 4.34, 6.426], [5.484, 2.694, 9.378], [7.188, 3.207, 7.148], [5.518, 9.542, 6.119], [3.492, 2.064, 22.77], [10.491, 0.594, 24.164], [8.889, 7.386, 19.006], [6.988, 2.064, 22.775], [5.237, 4.552, 24.54], [5.243, 6.993, 24.591], [4.969, 0.489, 20.238], [5.244, 9.801, 24.536], [10.494, 3.557, 18.854], [5.198, 5.874, 20.699], [8.69, 8.945, 20.717], [3.446, 9.652, 20.491], [8.871, 1.784, 17.01], [0.022, 4.918, 20.398], [10.489, 4.592, 22.583], [10.486, 7.315, 22.778], [10.497, 9.843, 22.579], [7.322, 1.144, 19.628], [1.744, 9.798, 24.534], [5.19, 7.206, 19.152], [3.489, 4.593, 22.585], [3.484, 4.703, 20.365], [10.49, 2.067, 22.777], [5.484, 2.19, 19.31], [3.853, 5.777, 18.55], [3.49, 7.313, 22.781], [8.738, 4.552, 24.539], [8.858, 6.106, 20.71], [6.994, 7.311, 22.772], [1.484, 2.197, 19.22], [7.111, 4.903, 20.508], [1.827, 5.85, 20.308], [1.744, 1.74, 24.587], [3.492, 0.594, 24.162], [3.539, 2.171, 16.537], [8.736, 6.996, 24.598], [6.654, 8.888, 18.662], [3.598, 8.507, 18.895], [8.709, 3.517, 20.861], [3.496, 9.838, 22.58], [6.99, 5.845, 24.167], [8.738, 3.182, 23.066], [6.889, 4.264, 15.41], [5.292, 8.548, 20.924], [10.137, 1.085, 19.583], [6.932, 3.669, 18.796], [6.989, 0.596, 24.166], [8.739, 8.432, 23.063], [5.316, 3.396, 20.934], [1.737, 4.548, 24.539], [8.744, 9.804, 24.531], [5.654, 7.194, 16.989], [8.75, 2.404, 18.789], [1.739, 8.429, 23.063], [5.352, 1.974, 17.327], [1.719, 8.612, 20.989], [3.48, 1.016, 15.0], [5.238, 1.745, 24.593], [5.239, 3.184, 23.065], [5.243, 8.43, 23.064], [1.734, 6.99, 24.593], [6.99, 9.841, 22.582], [10.485, 5.844, 24.169], [6.825, 9.903, 20.426], [1.7, 3.392, 20.928], [1.741, 3.182, 23.063], [3.487, 5.843, 24.17], [1.997, 0.477, 20.132], [8.738, 1.744, 24.592], [6.991, 4.589, 22.584], [0.162, 9.854, 20.438], [10.306, 6.122, 18.569], [3.929, 8.958, 14.895], [7.14, 1.392, 15.035], [1.812, 8.959, 12.579], [1.7, 2.316, 13.455], [1.744, 1.667, 17.322], [0.032, 8.743, 18.812], [6.308, 4.392, 12.813], [9.347, 5.035, 15.087], [7.068, 6.3, 18.986], [5.6, 4.779, 16.871], [3.808, 3.955, 15.891], [6.407, 9.534, 15.976], [8.347, 7.868, 17.047], [1.836, 7.228, 18.26], [1.906, 8.207, 16.428], [3.487, 3.003, 19.026], [0.111, 10.058, 16.362]]}, "structure_after_r2SCAN": {"cell_angstrom": [10.5, 10.5, 30.0], "elements": "Si O O O O Si Si O O O Si O Si O O Si Si O Si Si O O O O O O O Si O O Si O O O O O O O Si O Si Si O O Si O Si O O O O Si O O O O Si O O O Si O O Si O O Si O O Si Si Si O Hf Hf O O O O O O O O Hf O Hf O O O O O Hf O Hf O Hf O O O O O Hf Hf O O Hf Hf O O O O O Hf Hf O O O O Hf Hf O O O O Hf Hf O O O O Hf Hf O O Hf Hf O Hf Hf O O O Hf O Ba Ba O Ba O O Ba Ba O Eu O O O Eu O O Ba", "tags": "00000101101101110010101010110010110000110110010101101101111000011010010022122212111111222121212112212111221211122211112212211211122222211221221111111111111111111", "positions_angstrom": [[2.89, 8.423, 5.977], [7.888, 6.806, 6.326], [8.286, 2.009, 7.304], [9.665, 8.575, 5.829], [4.387, 8.602, 5.402], [9.159, 2.914, 11.652], [6.776, 9.222, 8.859], [4.223, 3.562, 9.798], [0.898, 4.854, 13.242], [8.072, 8.752, 7.995], [0.263, 9.669, 12.454], [0.306, 5.564, 10.61], [1.938, 3.24, 7.044], [7.031, 10.399, 9.917], [8.267, 6.375, 13.372], [9.243, 5.574, 10.124], [1.843, 8.073, 8.518], [3.144, 2.26, 6.565], [8.328, 7.514, 12.272], [1.388, 6.0, 6.519], [5.946, 2.088, 10.788], [4.971, 0.527, 5.812], [4.254, 8.42, 11.68], [1.742, 9.541, 5.62], [8.601, 4.198, 10.777], [8.966, 5.626, 8.514], [8.57, 6.883, 10.772], [7.433, 8.256, 16.672], [0.643, 9.047, 7.977], [0.4, 2.81, 6.74], [0.606, 1.254, 10.215], [2.182, 4.626, 6.281], [5.442, 6.068, 11.465], [9.112, 3.159, 13.213], [7.006, 9.18, 5.567], [5.868, 2.868, 6.256], [1.496, 6.551, 8.051], [10.315, 5.756, 6.222], [2.669, 8.052, 11.542], [6.099, 8.007, 9.706], [8.16, 8.385, 6.401], [6.92, 0.839, 11.254], [8.375, 1.562, 11.256], [10.125, 0.452, 6.35], [8.85, 5.644, 6.89], [2.24, 1.577, 10.236], [0.329, 9.528, 6.439], [2.137, 8.318, 10.048], [4.987, 1.571, 8.316], [0.154, 2.538, 11.118], [2.429, 6.516, 11.901], [9.874, 1.693, 7.321], [0.304, 10.386, 10.984], [6.469, 0.41, 12.701], [2.157, 7.042, 5.542], [6.841, 8.227, 12.199], [5.67, 7.593, 11.204], [2.313, 3.999, 11.309], [9.548, 8.594, 12.511], [5.635, 9.435, 7.732], [4.702, 1.822, 6.723], [6.578, 3.609, 8.618], [3.113, 8.473, 7.594], [1.396, 5.28, 11.801], [0.158, 0.221, 13.658], [1.97, 3.516, 8.629], [2.692, 3.157, 9.998], [10.328, 1.296, 8.806], [8.047, 4.34, 6.426], [5.491, 2.69, 9.378], [7.188, 3.207, 7.148], [5.518, 9.542, 6.119], [4.105, 1.907, 22.404], [11.104, 0.436, 23.797], [9.484, 7.235, 18.696], [7.601, 1.906, 22.409], [5.85, 4.394, 24.174], [5.856, 6.835, 24.225], [5.589, 0.328, 19.889], [5.857, 9.643, 24.17], [11.1, 3.413, 18.564], [5.811, 5.719, 20.366], [9.305, 8.786, 20.39], [4.06, 9.514, 20.134], [9.55, 1.69, 16.735], [0.626, 4.787, 20.063], [11.102, 4.434, 22.217], [11.099, 7.158, 22.412], [11.11, 9.686, 22.213], [7.922, 0.982, 19.272], [2.357, 9.641, 24.168], [5.804, 7.081, 18.836], [4.102, 4.435, 22.218], [4.087, 4.56, 20.032], [11.103, 1.909, 22.411], [6.081, 2.02, 18.945], [4.441, 5.671, 18.262], [4.103, 7.156, 22.414], [9.351, 4.394, 24.173], [9.448, 5.949, 20.379], [7.607, 7.154, 22.406], [2.084, 2.061, 18.915], [7.699, 4.737, 20.163], [2.42, 5.68, 20.009], [2.357, 1.582, 24.22], [4.106, 0.436, 23.795], [4.049, 2.102, 16.178], [9.349, 6.838, 24.232], [7.326, 8.723, 18.346], [4.234, 8.378, 18.562], [9.307, 3.361, 20.531], [4.109, 9.68, 22.214], [7.603, 5.688, 23.801], [9.351, 3.024, 22.699], [7.407, 4.082, 15.214], [5.913, 8.398, 20.576], [10.758, 0.943, 19.29], [7.53, 3.484, 18.474], [7.602, 0.438, 23.8], [9.352, 8.274, 22.697], [5.927, 3.222, 20.58], [2.35, 4.39, 24.173], [9.357, 9.647, 24.165], [6.259, 7.09, 16.691], [9.371, 2.25, 18.518], [2.352, 8.272, 22.697], [5.863, 1.815, 16.97], [2.341, 8.468, 20.638], [3.754, 1.054, 14.618], [5.851, 1.587, 24.227], [5.852, 3.026, 22.699], [5.856, 8.272, 22.698], [2.347, 6.833, 24.226], [7.604, 9.684, 22.216], [11.098, 5.686, 23.802], [7.439, 9.759, 20.082], [2.324, 3.227, 20.6], [2.354, 3.024, 22.697], [4.1, 5.686, 23.804], [2.611, 0.298, 19.714], [9.351, 1.587, 24.226], [7.604, 4.432, 22.218], [0.784, 9.692, 20.084], [10.881, 5.968, 18.24], [4.84, 9.217, 14.297], [7.915, 1.337, 14.783], [1.771, 8.965, 12.555], [1.661, 2.38, 13.458], [2.295, 1.615, 17.011], [0.611, 8.59, 18.472], [6.42, 4.367, 12.821], [9.644, 5.25, 15.043], [7.664, 6.126, 18.657], [6.104, 4.649, 16.68], [4.305, 3.908, 15.594], [7.134, 9.428, 15.666], [8.958, 7.644, 16.718], [2.47, 7.07, 17.829], [2.544, 8.162, 16.049], [4.1, 2.894, 18.692], [0.835, 9.961, 16.084]]}, "run_times": ["melt and quench of 2 cells with the learned potential PET-MAD, 64 runs (161 atoms): 1,944 to 5,264 s each on 4 vCPUs (AMD EPYC, Intel Xeon).", "r²SCAN relaxation in VASP, 128 runs (161 atoms): 1,142 to 6,429 s each on 16 vCPUs (AMD EPYC, Intel Xeon).", "HSE06 single point in VASP, 4 runs (161 atoms): 1,401 to 2,580 s each on 16 vCPUs (AMD EPYC)."]}